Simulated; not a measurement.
{"formula": "CuCrO2", "space_group": "R-3m", "property": "the electronic and static permittivities, Born charges and optical vibrations at Γ", "method": {"name": "the dielectric response, starting from the crystal as relaxed in r²SCAN+D4", "program": "our DFT code", "run_in": "r²SCAN+D4, with HSE06's ε∞", "by_quantity": ["birefringence: HSE06, on the structure from r²SCAN+D4, of the electrons alone, at long wavelengths; in size", "electronic permittivity: HSE06, on the structure from r²SCAN+D4", "refractive index: HSE06, on the structure from r²SCAN+D4, of the electrons alone, at long wavelengths"], "in_general": "Perturbation theory gives the electronic permittivity and, except in most magnets, the Born charges. Where it can't take the ground state's functional, another stands in. Harmonic vibrations give the ions' part. Against measurements, r²SCAN's electronic permittivity was typically 5% off (HSE06's 2%), at worst 31% high or 66% low, and the top frequency 3%. Across 120 crystals, r²SCAN's static permittivity was typically 4% off below 20, and 21% above. Our DFT code gives the electrons' response and force constants. A repeat uses VASP. Our own scripts take slopes where runs give only forces or Berry phases, impose symmetry and sum rules, find the modes, and apply Gonze and Lee's formulas."}, "values": {"electronic_permittivity": "5.69 (in HSE06, on the structure from r²SCAN+D4)", "static_permittivity": 8.6, "refractive_index": "2.386 (in HSE06, on the structure from r²SCAN+D4)", "birefringence": "0.271 (in HSE06, on the structure from r²SCAN+D4)", "lowest_optical_vibration_at_Γ_in_cm⁻¹": "143 (in r²SCAN+D4)", "highest_vibration_at_Γ_without_the_longitudinal_shift_in_cm⁻¹": "707 (in r²SCAN+D4)", "highest_vibration_at_Γ_with_the_longitudinal_shift_in_cm⁻¹": 778}, "structure": {"cell": {"a": 2.945, "c": 17.109}, "sites": [["Cu", "3a", 0, 0, 0], ["Cr", "3b", 0, 0, 0.5], ["O", "6c", 0, 0, 0.1072]], "relaxed_in": "r²SCAN+D4", "starting_structure": "a measured one from the Crystallography Open Database"}, "notes_on_the_results": {"notes": ["Our DFT code calculated the vibrations at Γ and the Born charges in r²SCAN+D4, from the forces and the Berry phases with atoms moved, for the relaxed crystal, in its magnetic order and averaged over that order's domains. Perturbation theory here doesn't take that functional with spin, so the electronic permittivity is HSE06's, on the same structure. The field's k-mesh was a little too coarse. So the response is corrected by half of the change that PBEsol+U shows from that mesh to a converged one, since HSE06's electronic permittivity changed by about that share in our tests. Uncorrected, its mean is 5.59. In our tests HSE06's electronic permittivity was 5% below the measured one in MnO, and 7 to 25% below PBEsol+U's in four oxides.", "Electronic permittivity ε∞, with the ions held: 6.12 in the plane of a and b and 4.85 along c, with a mean of 5.69. Well below the gap and above the vibrations, the mean gives a refractive index of 2.386, and the birefringence is 0.271, with the lower index for a field along c.", "Born charges in e, as means over directions: Cu +0.89 (principal values +0.61, +0.61 and +1.47), Cr +3.12 (principal values +2.05, +3.65 and +3.65), O −2.01 (principal values −2.13, −2.13 and −1.76).", "Static permittivity, with the ions free and the cell held: 9.82 in the plane of a and b and 6.04 along c, with a mean of 8.56. Of the 2.87 that the ions add to the mean, 2.46 comes from the vibration at 508 cm⁻¹ (kinetic energy 67% O and 32% Cr) and 0.39 from that at 698 cm⁻¹ (78% O and 12% Cr). The polar vibrations' mean frequency, weighted by what each adds and taken over inverse squares, is 526 cm⁻¹. That leaves out those under 508 cm⁻¹, which together add only 0.02.", "Optical vibrations at Γ, without the longitudinal shift, in cm⁻¹: 143* (×2), 384*, 459 (×2), 508* (×2), 698*, 707. Those marked * are infrared-active. The lowest one's kinetic energy is 56% Cu, 33% Cr and 11% O, and the highest one's 100% O. With the field that a long polar wave brings, the highest frequency in any direction is 778 cm⁻¹, and that vibration's kinetic energy is 78% O and 13% Cr.", "For comparison, the crystal was relaxed again and calculated wholly in PBEsol, with a U of 2.8 eV on Cr, without dispersion forces. Its volume there is 0.9% larger. That gives a mean electronic permittivity of 7.63 and a static one of 10.3, with the lowest vibration at 144 cm⁻¹."], "on_the_method": {"caveats": ["Our DFT code calculated the vibrations at Γ and the Born charges in r²SCAN+D4, from the forces and the Berry phases with atoms moved, for the relaxed crystal, in its magnetic order and averaged over that order's domains. Perturbation theory here doesn't take that functional with spin, so the electronic permittivity is HSE06's, on the same structure. The field's k-mesh was a little too coarse. So the response is corrected by half of the change that PBEsol+U shows from that mesh to a converged one, since HSE06's electronic permittivity changed by about that share in our tests. Uncorrected, its mean is 5.59. In our tests HSE06's electronic permittivity was 5% below the measured one in MnO, and 7 to 25% below PBEsol+U's in four oxides."]}}, "run_times": {"this_calculation": ["Our DFT code, r²SCAN+D4 finite-difference Γ-point phonons with their ground state (16 atoms, 90 k-points, spin-polarised): 8.6 min on 16 vCPUs (AMD EPYC).", "Our DFT code, r²SCAN+D4 single point with Berry-phase polarisation, 13 runs (16 atoms, 150 k-points, spin-polarised): 42 s to 3.8 min each on 16 vCPUs, summing to 22 min.", "Our DFT code, HSE06 single point (16 atoms, 24 k-points, spin-polarised): 1.9 min on 16 vCPUs (AMD EPYC).", "Our DFT code, HSE06 DFPT permittivity and Born charges with their ground state (16 atoms, 24 k-points, spin-polarised): 28 min on 16 vCPUs (Intel Xeon).", "Our DFT code, PBEsol+U single point (16 atoms, 60 k-points, spin-polarised): 46 s on 4 vCPUs (Intel Xeon).", "Our DFT code, PBEsol+U single point, 2 runs (16 atoms, 240 k-points, spin-polarised): 17 s each on 16 vCPUs (AMD EPYC).", "Our DFT code, PBEsol+U single point with band energies, 6 runs (16 atoms, 240 k-points, spin-polarised): from 15 s (bands at 27 k-points) to 20 s (bands at 127 k-points) on 16 vCPUs (AMD EPYC), summing to 1.8 min.", "Our DFT code, PBEsol+U DFPT permittivity and Born charges with their ground state (16 atoms, 24 k-points, spin-polarised): 45 s on 16 vCPUs (AMD EPYC).", "Our DFT code, PBEsol+U DFPT permittivity and Born charges with their ground state (16 atoms, 90 k-points, 384-point k-mesh for the field's response in a reduced basis, spin-polarised): 4.0 min on 32 vCPUs (Intel Xeon).", "Our DFT code, PBEsol+U relaxation (16 atoms, 60 k-points, spin-polarised, 7 steps): 33 s on 16 vCPUs (AMD EPYC).", "Our DFT code, PBEsol+U DFPT Γ-point phonons, permittivity and Born charges with their ground state (16 atoms, 90 k-points, 384-point k-mesh for the field's response in a reduced basis, spin-polarised): 8.4 min on 32 vCPUs (Intel Xeon).", "Together these used 24 vCPU-hours."]}}